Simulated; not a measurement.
{"formula": "Cd2ZnTe3", "space_group": "Cc", "property": "point defect", "of": {"defect": "In on Cd's site", "site": ["Cd", "4a", 0.0022, 0.2542, 0.4994]}, "method": {"name": "r²SCAN+rVV10 supercell at one k-point, searched from several starting structures in PBEsol, corrected for its size, and set against HSE06's band edges", "program": "VASP 6.6.1, with our DFT code for the band edges and the permittivity, and pydefect 0.10.1 for the correction", "known_error": "Twenty donors' levels were 0.15 eV from measured ones on average, but the seven deeper than 0.1 eV were 0.4 off and the worst 1.4; formation energies were 0.5 eV off for Schottky and Frenkel pairs, nearly all in halides, and a like calculation of neutral oxygen vacancies was 0.8 eV off."}, "notes": ["Charges from +1 to −1 were calculated, in a supercell of 48 atoms whose images lie 11.9 Å apart. There, at one mean-value k-point, away from Γ, VASP relaxed 13 defect structures with PBEsol, and then, with r²SCAN+rVV10, the best at each charge that the defect held. A relaxation stops, often at its first step in the second functional, once it is predicted to gain under 4 meV more in the first or 8 meV in the second, and that gain is counted. One that runs out of steps may have up to 50 meV left. The size correction (after Kumagai and Oba) uses a static permittivity of 10.5 to 10.6 by axis. Of two sites it is on the one that is lowest at a charge of +1, by 0.01 eV in PBEsol. Its other charges were started only there, and on another site its levels may differ.", "Only the nearest neighbours are listed, so longer bonds may be left out.", "The remaining notes are on the crystal's structure and ground state.", "The gap in r²SCAN+rVV10 is typically 20 to 30% too narrow, by our tests.", "With spin–orbit coupling a gap in r²SCAN+rVV10 is usually too narrow, so it needn't be nearer the real one than the gap without."], "caution": "Some of these results are doubtful; see the notes after them.", "structure": {"cell": {"a": 7.791, "b": 13.542, "c": 7.771, "beta": 109.16}, "sites": [["Cd", "4a", 0, 0.0845, 0], ["Cd", "4a", 0.0022, 0.2542, 0.4994], ["Zn", "4a", 0.0006, 0.4203, 0.9987], ["Te", "4a", 0.1166, 0.4253, 0.3602], ["Te", "4a", 0.1208, 0.2601, 0.8823], ["Te", "4a", 0.1423, 0.0843, 0.3832]], "relaxed_in": "r²SCAN+rVV10", "starting_structure": "a calculated one from the Alexandria database"}, "values": {"host_band_gap_eV": 1.76, "stable_charges": [1, 0], "further_charges_may_be_stable": true, "transition_levels": [{"charges": "+1/0", "above_valence_band_eV": null, "below_conduction_band_eV": null}], "formation_energy_with_fermi_level_at_valence_band_top_eV": {"+1": -0.75, "0": null, "-1": 2.81}, "formation_energy_with_fermi_level_in_mid_gap_eV": 0.13, "growth_for_these_energies": {"favours_the_defect": "most", "chemical_potentials_from_elements_at_0_K_eV": {"In": -0.01, "Cd": -0.16}, "in_equilibrium_with": ["solid CdTe from the Materials Project", "solid InTe (structure by analogy)"]}, "unpaired_electrons": {"+1": 0, "0": 1}}, "ground_state": {"method": "r²SCAN+rVV10", "program": "our DFT code", "energy_above_hull_meV_per_atom": 4, "magnetic_order": "none"}, "notes_on_the_results": {"notes": ["Aligned by the mean electrostatic potential, HSE06's valence-band top lies 0.23 eV below r²SCAN+rVV10's, and its conduction-band bottom 0.20 eV above r²SCAN+rVV10's, whose gap is 1.33 eV with the supercell's settings. These values leave out spin–orbit coupling, which narrows the ground state's gap by 0.26 eV. Unless it is said below, a deep level stays put while those edges move, so its depth changes by that edge's shift.", "It isn't known whether the defect can turn negative.", "At a charge of +1, it has 4 Te at 2.80 Å, where Cd had 4 Te at 2.82 Å. At a charge of 0 the defect has the localised electron. 33% of its orbital is on one In, with 48% in all on four Te nearby. The In's 4 bonds to Te, of 2.80 Å, lengthen by 0.16 Å.", "At a charge of −1 it or the atoms near it can rearrange, but the best such structure that was found misses being stable by 0.06 eV where it comes nearest: it has 4 Te at 2.97 to 3.61 Å, 2 Zn at 3.14 to 3.28 Å and 1 Cd at 3.24 Å, where Cd had 4 Te at 2.82 Å (of which 1 Te is now 4.18 Å away), and lies 1.8 Å off the site.", "These energies put the crystal 4 meV per atom above its competing phases of other formulas, which is within the functional's error, so it is taken as level with them, which narrows the chemical potentials' range or fixes them.", "These further numbers aren't settled. The distortion that traps the electron costs 0.36 eV, so that its light would peak at 1.37 eV.", "At a charge of 0 the electron is loosely trapped. In our tests such ones came out up to 1.1 eV deeper than in HSE06, so that charge's energy and levels aren't settled.", "These numbers aren't settled, and are only for information. With the Fermi level at the valence-band top, the formation energy came out at 0.99 eV at a charge of 0. A localised carrier's energy is from an orbital of the distorted cell without it, and moves with its band edge from r²SCAN to HSE06. Counted from the valence-band top, the runs put the level (+1/0) at 1.74 eV.", "With the Fermi level less than 0.75 eV above the valence-band top its energy is below zero, so it would form until it had pushed the Fermi level back."]}, "run_times": {"this_property": ["Our DFT code, r²SCAN single point, 2 runs (12 atoms): 16 s (3×3×3 k-mesh) and 49 s (108 k-points) on 4 vCPUs (AMD EPYC).", "Our DFT code, r²SCAN single point with band energies (12 atoms, 3×3×3 k-mesh, bands at 80 k-points): 20 s on 16 vCPUs (AMD EPYC).", "Our DFT code, r²SCAN single point with band energies, 2 runs (12 atoms): 19 s (3×3×3 k-mesh, bands at 5 k-points) and 30 s (60 k-points, bands at 4 k-points) on 4 vCPUs.", "Our DFT code, HSE06 single point (12 atoms, 36 k-points): 2.8 min on 16 vCPUs (AMD EPYC).", "Our DFT code, r²SCAN DFPT Γ-point phonons, permittivity and Born charges with their ground state (12 atoms, 4×4×4 k-mesh, 6×6×6 k-mesh for the density and further k-points of its own for the field's response): 3.5 min on 16 vCPUs (AMD EPYC).", "pydefect, finite-size charge corrections, 18 runs: 2 to 3 s each on 4 vCPUs (AMD EPYC), summing to 41 s.", "Its runs, timed or not, include those on the perfect crystal, and any on an element, but not those behind its hull of competing phases."]}}